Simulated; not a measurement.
{"material": "amorphous SiO₂/largely crystalline HfO₂ with an oxide layer of 75% Yb and 25% Be", "family": "dipole layers between amorphous silica and largely crystalline hafnia", "design": {"dopant": "Be", "codopant": "Yb", "share": 75}, "added_cations_1e14_per_cm2": {"Be": 1.81, "Yb": 5.44}, "method": "Learned potentials made this structure. NEP89 quenched the two films, and PET-MAD relaxed them, and then, with every mass set to 25 u, melted the middle of the stack at 5000 K, held it at 3200 K for 4.5 ps, cooled it to 1400 K in 9 ps and then to 100 K, and relaxed it. r²SCAN in VASP at 420 eV (PAW, Γ point, dipole correction) then relaxed it for up to 12 steps, towards 0.12 eV/Å. Atoms tagged 0 stayed where the potentials put them, and those tagged 2 moved as one body. A threshold shift is the vacuum step of a blank, which is the same stack with a layer of HfO₂, less this stack's. The learned potential is poor for open 4f shells, so it melted Lu in place of Yb, and only the DFT relaxation tells the two apart. There Yb is trivalent, with its 4f electrons held in the core, so their levels are left out of the gap. Our DFT code has no PAW file of Eu, Gd or Yb with 4f in the core, so VASP calculated these cells. The undoped ones are our DFT code's.", "check_against_measurements": "This method missed its check: for six elements, differences between mean shifts were 0.32 V off, where 0.25 was allowed and predicting no change gives 0.44. That supports a large change's direction, and not its size. The other quantities are unchecked. No measured shift was compared for Be. No measured shift was compared for Yb.", "limits": "There is no silicon channel, gate metal or fixed charge, and the layer was put at the interface by hand. The potentials have no explicit long-range electrostatics. PET-MAD's energies favour large dipoles more than r²SCAN's do, so it probably exaggerates differences between layers. The slab's free faces can set its gap. The melt's height is fixed by an assumed volume for each oxide, which the added thickness mostly repeats.", "note": "This is one small glass. Its step scatters from glass to glass by 0.6 to 1.2 V, depending on the layer, so only the mean of many is a prediction. A state's shares are of its weight inside VASP's PAW spheres, and another division would give other shares.", "zero_of_the_shifts": "The blank only adds HfO₂ to HfO₂, which should shift nothing, yet its vacuum step lies 0.26 ± 0.05 V from that of the stack with no layer, for an unknown cause. So the zero of these shifts is unsure by about that much, and those from the blank were mostly more negative than the measured ones.", "threshold_shift_of_all_cells_V": {"mean": -0.31, "standard_error": 0.082, "cells": 125, "mean_from_the_stack_with_no_layer": -0.051}, "r2SCAN": {"vacuum_step_hafnia_less_silica_eV": -1.522, "slab_gap_eV": 4.338, "highest_filled_state_shares": {"O": 0.9, "Si": 0.0, "Hf": 0.01, "Yb": 0.08, "Be": 0.01}, "lowest_empty_state_shares": {"O": 0.15, "Si": 0.0, "Hf": 0.83, "Yb": 0.02, "Be": 0.0}, "threshold_shift_V": 0.156, "largest_force_left_eV_per_angstrom": 0.115, "dopants": {"Be": {"effective_coordination_number": 3.41, "oxygen_bond_angstrom": 1.591, "share_of_its_oxygens_on_Si": 0.0, "share_of_its_oxygens_on_Hf": 0.71}, "Yb": {"effective_coordination_number": 4.9, "oxygen_bond_angstrom": 2.172, "share_of_its_oxygens_on_Si": 0.45, "share_of_its_oxygens_on_Hf": 0.45}}, "Si_O_Si_bridges": 43, "oxygens_on_one_Si": 9, "O_O_bonds": 0}, "structure_from_the_learned_potentials": {"cell_angstrom": [10.5, 10.5, 29.0], "elements": "O O O O O Si Si O Si Si Si Si O O O O O O Si O O O Si O Si Si O Si Si O O O O O O Si O O O O Si O O O O Si Si Si O O O Si Si Si O O O O O O O Si O O O Si O O Si Si O O Hf O O O Hf Hf O O O O Hf O O Hf O O Hf O Hf O O O Hf O O O O O Hf Hf O O O O O O O Hf O O O O O O O Hf Hf Hf Hf O O O O O Hf O O Hf Hf O O Hf Hf O O Hf Hf O Hf Hf O O O O O Yb O O O Yb Yb Be O Be O Yb O Yb O O Yb", "tags": "0001110111010010110000111011001110100011000101001010110000100111100011111221121121211121112222111222211222222112111211222111222222121121121112211111111111111111111", "positions_angstrom": [[0.65, 7.372, 8.886], [7.923, 1.244, 9.115], [8.606, 9.774, 6.102], [9.963, 6.279, 16.273], [2.557, 0.51, 11.717], [7.789, 6.934, 10.238], [7.054, 9.508, 6.545], [6.496, 7.7, 10.902], [7.954, 2.865, 9.464], [6.383, 8.137, 12.443], [3.577, 5.791, 7.477], [2.821, 10.327, 13.24], [9.646, 9.429, 8.41], [1.666, 3.479, 5.55], [9.006, 7.998, 10.409], [0.365, 2.667, 7.648], [9.131, 2.573, 13.185], [3.6, 6.764, 11.042], [6.63, 6.561, 7.28], [2.725, 1.775, 7.172], [2.504, 6.864, 6.878], [7.392, 6.573, 8.725], [3.246, 3.581, 15.029], [0.088, 1.119, 11.368], [5.714, 3.527, 11.553], [6.426, 0.661, 8.852], [5.705, 0.395, 10.255], [9.206, 1.782, 11.772], [10.016, 9.482, 6.842], [9.395, 3.806, 5.777], [9.043, 3.007, 10.674], [8.247, 5.597, 10.916], [4.065, 0.282, 14.194], [0.58, 0.2, 6.659], [6.058, 9.727, 12.57], [1.262, 1.297, 7.661], [8.175, 3.65, 8.09], [7.003, 2.709, 5.851], [6.557, 3.287, 10.173], [4.341, 4.197, 10.973], [0.353, 3.848, 6.502], [1.536, 0.612, 9.09], [5.041, 6.431, 7.569], [2.185, 3.772, 13.855], [3.737, 4.37, 6.731], [3.529, 7.31, 12.561], [5.783, 1.675, 6.16], [3.136, 2.977, 6.166], [7.934, 0.774, 11.772], [4.432, 2.27, 5.433], [1.465, 10.39, 14.095], [7.929, 3.869, 6.504], [3.2, 5.272, 10.506], [1.304, 0.285, 10.699], [6.676, 9.743, 8.118], [6.801, 7.912, 6.375], [5.627, 1.62, 7.795], [6.175, 0.134, 5.718], [5.088, 7.3, 13.141], [0.434, 5.36, 7.118], [0.163, 8.031, 6.425], [10.275, 8.523, 9.604], [0.777, 9.252, 10.641], [7.579, 7.489, 13.284], [3.04, 8.786, 12.738], [0.928, 6.899, 7.331], [2.892, 5.455, 8.908], [7.207, 5.324, 6.393], [6.31, 0.61, 11.745], [1.634, 5.07, 12.962], [1.886, 4.81, 11.36], [0.119, 5.352, 13.268], [10.19, 2.46, 17.96], [1.362, 0.138, 21.554], [10.106, 8.243, 23.564], [6.536, 6.559, 19.904], [6.508, 7.873, 18.048], [3.109, 1.554, 22.037], [10.001, 9.299, 19.145], [10.222, 1.26, 19.865], [6.611, 0.184, 23.509], [9.715, 0.95, 16.374], [10.107, 6.803, 22.04], [9.367, 3.545, 16.423], [6.397, 4.443, 12.704], [8.385, 5.457, 19.502], [4.858, 7.917, 21.75], [9.78, 8.91, 16.203], [1.285, 10.334, 19.443], [1.415, 1.094, 17.847], [4.859, 9.391, 23.139], [8.37, 5.389, 21.555], [3.108, 0.185, 23.51], [8.355, 7.915, 21.753], [3.086, 2.554, 18.225], [3.102, 1.268, 19.866], [8.276, 1.752, 18.296], [6.605, 8.243, 23.567], [4.858, 2.669, 21.747], [6.61, 5.434, 23.509], [4.859, 4.14, 23.138], [1.333, 5.068, 19.421], [6.456, 2.205, 16.074], [10.111, 5.434, 23.514], [3.109, 5.436, 23.512], [3.109, 8.245, 23.565], [8.37, 0.137, 21.555], [1.361, 5.388, 21.555], [10.111, 0.183, 23.512], [10.364, 7.584, 17.823], [9.879, 4.089, 19.274], [8.359, 2.666, 21.752], [3.165, 6.528, 19.944], [7.671, 9.682, 17.564], [1.598, 6.442, 17.944], [1.358, 7.916, 21.754], [8.363, 6.962, 18.145], [3.184, 7.761, 18.325], [3.107, 6.805, 22.039], [6.606, 6.804, 22.04], [1.359, 9.39, 23.14], [6.641, 7.33, 16.012], [6.86, 4.17, 19.139], [3.003, 2.434, 16.052], [4.863, 0.142, 21.554], [10.11, 2.993, 23.561], [8.359, 9.389, 23.139], [6.607, 2.995, 23.563], [1.361, 2.666, 21.75], [1.361, 4.139, 23.139], [8.266, 10.498, 19.374], [3.111, 2.994, 23.564], [4.817, 6.54, 17.958], [4.874, 5.153, 19.421], [6.608, 1.556, 22.039], [10.251, 6.567, 19.844], [3.092, 4.019, 19.733], [8.362, 4.14, 23.139], [4.832, 10.357, 19.446], [6.412, 1.308, 19.872], [6.38, 2.481, 18.082], [10.11, 1.553, 22.038], [4.86, 5.39, 21.553], [1.402, 3.648, 17.918], [6.545, 9.245, 19.683], [4.738, 3.72, 17.941], [7.599, 10.461, 15.134], [0.961, 10.331, 16.058], [5.622, 2.009, 12.255], [4.438, 4.575, 15.103], [8.149, 5.22, 14.763], [8.359, 2.038, 15.148], [8.554, 7.494, 15.16], [8.607, 10.116, 16.339], [2.647, 6.275, 13.428], [9.3, 4.959, 15.85], [4.787, 1.122, 17.815], [8.716, 4.714, 12.667], [4.758, 9.074, 17.661], [6.054, 5.765, 14.518], [3.084, 9.217, 19.721], [1.593, 8.941, 17.628], [5.534, 0.247, 15.757]]}, "structure_after_r2SCAN": {"cell_angstrom": [10.5, 10.5, 29.0], "elements": "O O O O O Si Si O Si Si Si Si O O O O O O Si O O O Si O Si Si O Si Si O O O O O O Si O O O O Si O O O O Si Si Si O O O Si Si Si O O O O O O O Si O O O Si O O Si Si O O Hf O O O Hf Hf O O O O Hf O O Hf O O Hf O Hf O O O Hf O O O O O Hf Hf O O O O O O O Hf O O O O O O O Hf Hf Hf Hf O O O O O Hf O O Hf Hf O O Hf Hf O O Hf Hf O Hf Hf O O O O O Yb O O O Yb Yb Be O Be O Yb O Yb O O Yb", "tags": "0001110111010010110000111011001110100011000101001010110000100111100011111221121121211121112222111222211222222112111211222111222222121121121112211111111111111111111", "positions_angstrom": [[0.65, 7.372, 8.886], [7.923, 1.244, 9.115], [8.606, 9.774, 6.102], [9.675, 6.216, 16.267], [2.488, 0.513, 11.718], [7.734, 6.949, 10.24], [7.054, 9.508, 6.545], [6.407, 7.705, 10.849], [7.895, 2.874, 9.458], [6.217, 8.112, 12.39], [3.577, 5.791, 7.477], [2.668, 10.32, 13.238], [9.646, 9.429, 8.41], [1.666, 3.479, 5.55], [8.968, 7.99, 10.41], [0.365, 2.667, 7.648], [9.049, 2.53, 13.189], [3.445, 6.764, 11.03], [6.63, 6.561, 7.28], [2.725, 1.775, 7.172], [2.504, 6.864, 6.878], [7.392, 6.573, 8.725], [3.051, 3.481, 14.91], [0.001, 1.115, 11.314], [5.601, 3.493, 11.5], [6.426, 0.661, 8.852], [5.658, 0.388, 10.224], [9.123, 1.754, 11.767], [10.016, 9.482, 6.842], [9.395, 3.806, 5.777], [8.928, 3.025, 10.719], [8.149, 5.601, 10.918], [3.914, 0.213, 14.204], [0.58, 0.2, 6.659], [5.907, 9.701, 12.524], [1.262, 1.297, 7.661], [8.175, 3.65, 8.09], [7.003, 2.709, 5.851], [6.46, 3.264, 10.123], [4.22, 4.169, 10.97], [0.353, 3.848, 6.502], [1.536, 0.612, 9.09], [5.041, 6.431, 7.569], [1.976, 3.71, 13.759], [3.737, 4.37, 6.731], [3.342, 7.302, 12.545], [5.783, 1.675, 6.16], [3.136, 2.977, 6.166], [7.838, 0.754, 11.778], [4.432, 2.27, 5.433], [1.294, 10.464, 14.055], [7.929, 3.869, 6.504], [3.096, 5.259, 10.5], [1.248, 0.286, 10.684], [6.676, 9.743, 8.118], [6.801, 7.912, 6.375], [5.627, 1.62, 7.795], [6.175, 0.134, 5.718], [4.913, 7.294, 13.084], [0.434, 5.36, 7.118], [0.163, 8.031, 6.425], [10.246, 8.504, 9.606], [0.73, 9.253, 10.643], [7.38, 7.427, 13.245], [2.808, 8.754, 12.776], [0.928, 6.899, 7.331], [2.892, 5.455, 8.908], [7.207, 5.324, 6.393], [6.213, 0.586, 11.731], [1.47, 5.04, 12.9], [1.754, 4.797, 11.304], [-0.037, 5.364, 13.214], [9.882, 2.416, 17.89], [1.043, 0.09, 21.418], [9.787, 8.196, 23.428], [6.216, 6.517, 19.782], [6.185, 7.816, 17.944], [2.79, 1.507, 21.902], [9.676, 9.292, 19.035], [9.942, 1.235, 19.758], [6.292, 0.137, 23.373], [9.42, 0.909, 16.316], [9.788, 6.756, 21.905], [9.048, 3.496, 16.366], [6.288, 4.411, 12.641], [8.072, 5.434, 19.377], [4.539, 7.87, 21.615], [9.493, 8.876, 16.149], [0.982, 10.306, 19.333], [1.122, 1.059, 17.744], [4.54, 9.343, 23.003], [8.051, 5.342, 21.419], [2.79, 0.138, 23.375], [8.036, 7.868, 21.617], [2.78, 2.519, 18.126], [2.783, 1.229, 19.755], [7.974, 1.722, 18.249], [6.286, 8.196, 23.431], [4.539, 2.621, 21.611], [6.291, 5.386, 23.374], [4.54, 4.093, 23.002], [1.018, 5.024, 19.303], [6.212, 2.105, 16.03], [9.792, 5.387, 23.378], [2.79, 5.388, 23.376], [2.79, 8.198, 23.429], [8.051, 0.09, 21.419], [1.042, 5.34, 21.419], [9.792, 0.136, 23.376], [10.071, 7.555, 17.762], [9.56, 4.079, 19.157], [8.04, 2.619, 21.616], [2.871, 6.497, 19.828], [7.301, 9.694, 17.426], [1.299, 6.418, 17.868], [1.039, 7.868, 21.618], [8.051, 6.987, 18.06], [2.876, 7.724, 18.227], [2.788, 6.758, 21.904], [6.287, 6.757, 21.905], [1.04, 9.343, 23.004], [6.356, 7.299, 15.922], [6.567, 4.164, 18.982], [2.726, 2.412, 15.987], [4.544, 0.094, 21.418], [9.792, 2.946, 23.426], [8.04, 9.342, 23.004], [6.288, 2.947, 23.428], [1.042, 2.619, 21.615], [1.042, 4.092, 23.004], [7.935, 10.452, 19.254], [2.792, 2.946, 23.428], [4.502, 6.5, 17.843], [4.562, 5.118, 19.299], [6.289, 1.509, 21.903], [9.934, 6.537, 19.728], [2.78, 3.998, 19.609], [8.043, 4.092, 23.003], [4.52, 10.317, 19.338], [6.094, 1.263, 19.766], [6.083, 2.441, 17.999], [9.791, 1.505, 21.902], [4.541, 5.343, 21.417], [1.086, 3.595, 17.841], [6.232, 9.202, 19.56], [4.44, 3.666, 17.863], [7.388, 10.406, 14.999], [0.67, 10.298, 15.986], [5.51, 1.985, 12.218], [4.291, 4.416, 14.92], [7.92, 5.179, 14.702], [8.094, 1.99, 15.07], [8.305, 7.445, 15.119], [8.328, 10.076, 16.24], [2.498, 6.226, 13.405], [9.025, 4.908, 15.816], [4.49, 1.084, 17.733], [8.582, 4.66, 12.637], [4.458, 9.033, 17.556], [5.848, 5.706, 14.408], [2.78, 9.184, 19.606], [1.281, 8.907, 17.556], [5.362, 0.103, 15.778]]}, "run_times": ["melt and quench of 2 cells with the learned potential PET-MAD, 64 runs (163 atoms): 3,358 to 9,322 s each on 4 vCPUs (AMD EPYC).", "r²SCAN relaxation in VASP, 128 runs (163 atoms): 1,114 to 22,033 s each on 16 vCPUs (AMD EPYC, Intel Xeon).", "HSE06 single point in VASP, 4 runs (163 atoms): 1,211 to 2,397 s each on 16 vCPUs (AMD EPYC, Intel Xeon)."]}